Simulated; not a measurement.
{"formula": "BaAg2S2", "space_group": "I4_1/amd", "property": "dielectric response", "method": {"name": "r²SCAN perturbation theory for the field, and r²SCAN+rVV10 finite displacements for the vibrations, at 0 K", "program": "dft", "known_error": "In our tests against measurements, in r²SCAN, electronic permittivities over 5, in transition metals' compounds, were typically 16% too high (12 crystals), and static ones under 20 in those compounds were 13% off (10, mostly measured at room temperature)."}, "notes": ["The indices and the reflectance, at normal incidence, hold well below the gap and above the vibrations, and the polarisability is by Clausius and Mossotti's relation. A single permittivity is a mean over directions, and the single index and the reflectance follow from the mean electronic permittivity. The principal indices are listed lowest first, and the birefringence is their spread.", "Tensors have x along a and y in the plane of a and b, and a Born tensor is that of the atom at its site's listed position, with a row for each direction of the field.", "The listed frequencies are harmonic, at Γ and transverse, with each degenerate set given once. Stability away from Γ wasn't calculated.", "The remaining notes are on the crystal's structure and ground state.", "r²SCAN+rVV10 puts Cu's and Ag's filled d levels too high, so such a compound's gap is typically 0.6 to 1.1 eV too narrow, and can close."], "caution": "Some of these results are doubtful; see the notes after them.", "structure": {"origin_choice": 2, "cell": {"a": 6.336, "c": 13.011}, "sites": [["Ag", "8c", 0, 0, 0], ["Ba", "4b", 0, 0.25, 0.375], ["S", "8e", 0, 0.25, 0.1359]], "relaxed_in": "r²SCAN+rVV10", "starting_structure": "a guess, made by putting other elements into another crystal's structure, and relaxing or resizing it with learned potentials"}, "values": {"static_permittivity": 12.2, "electronic_permittivity": 5.51, "ionic_permittivity": 6.7, "refractive_index": 2.35, "principal_refractive_indices": [2.337, 2.337, 2.368], "birefringence": 0.031, "reflectance_below_the_gap": 0.162, "electronic_polarisability_Å3_per_formula_unit": 18.7, "static_permittivity_tensor": [[13.6, 0, 0], [0, 13.6, 0], [0, 0, 9.52]], "electronic_permittivity_tensor": [[5.46, 0, 0], [0, 5.46, 0], [0, 0, 5.61]], "born_charges_e": [{"site": "Ag", "mean": 0.57, "tensor": [[0.29, 0, 0], [0, 0.72, 0.39], [0, 0.15, 0.71]]}, {"site": "Ba", "mean": 2.86, "tensor": [[2.81, 0, 0], [0, 2.81, 0], [0, 0, 2.96]]}, {"site": "S", "mean": -2.0, "tensor": [[-2.13, 0, 0], [0, -1.69, 0], [0, 0, -2.19]]}], "infrared_active_frequencies_cm-1": [17, 49, 52, 74, 114, 198, 293, 329], "permittivity_that_each_adds": [1.27, 2.13, 0.02, 0.54, 0.96, 1.28, 0.18, 0.32], "other_optical_frequencies_cm-1": [37, 55, 59, 59, 95, 101, 183, 236, 293, 311, 337], "highest_polar_longitudinal_frequency_cm-1": 357}, "ground_state": {"method": "r²SCAN+rVV10", "program": "dft", "energy_above_hull_meV_per_atom": 15, "magnetic_order": "none"}, "notes_on_the_results": {"notes": ["Of the 6.70 that the ions add to the mean permittivity, 2.13 comes from the vibration at 49 cm⁻¹ (kinetic energy 72% Ag and 27% S), 1.28 from that at 198 cm⁻¹ (88% S and 10% Ba) and 1.27 from that at 17 cm⁻¹ (87% Ag). The polar vibrations' mean frequency, weighted by what each adds and taken over inverse squares, is 36 cm⁻¹.", "The lowest optical vibration's kinetic energy is 87% Ag, and the highest one's 73% S and 27% Ag.", "The lowest frequency is too near zero to tell whether the crystal would distort, since for such a vibration a real one under 20 cm⁻¹ can't be told from an imaginary one.", "The structure's symmetry forbids piezoelectricity.", "The remaining notes are on the crystal's structure and ground state.", "The crystal lies 15 meV per atom above another structure of this formula, one from our own calculations in space group R-3."]}, "run_times": {"this_property": ["r²SCAN+rVV10 finite-difference Γ-point phonons with their ground state (10 atoms, 75 k-points): 29 s on 16 vCPUs (Intel Xeon).", "r²SCAN DFPT permittivity and Born charges with their ground state (10 atoms, 75 k-points, further k-points of its own for the field's response): 12 s on 16 vCPUs (AMD EPYC).", "Together these used 11 vCPU-minutes."]}}